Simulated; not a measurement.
{"formula": "CsGdPo2", "space_group": "R-3m", "property": "effective masses", "method": {"name": "r²SCAN+rVV10 without spin–orbit coupling or phonons, as the bare bands' conductivity masses, averaged over each edge's carriers at 300 K", "program": "The DFT code and BoltzTraP2 26.3.1", "known_error": "We have no test on magnets, whose masses depend strongly on the functional."}, "notes": ["A carrier's mass is the harmonic mean over directions.", "The distance to the next band is the least at one k-point, among the states within 0.1 eV of the edge.", "The masses are averaged over magnetic domains.", "The moments are held in their order, which a real crystal may have lost at 300 K. Another order, even of nearly the same energy, can halve or double a heavy mass.", "The remaining notes are on the crystal's structure and ground state.", "Nearly all the compounds of Po from which the hull is built are copies of like elements' compounds, so a missing competing phase is likelier than usual.", "Without spin–orbit coupling, the gap in r²SCAN+rVV10 of a compound of Pb, Bi or Po can be far wider than the real one, as it is in PbTe and Bi₂Te₃.", "With spin–orbit coupling a gap in r²SCAN+rVV10 is usually too narrow, so it needn't be nearer the real one than the gap without.", "r²SCAN+rVV10 can choose the wrong magnetic order, or give one to a crystal that really has none."], "caution": "Some of these results are doubtful; see the notes after them.", "structure": {"cell": {"a": 4.637, "c": 27.101}, "sites": [["Cs", "3a", 0, 0, 0], ["Gd", "3b", 0, 0, 0.5], ["Po", "6c", 0, 0, 0.2318]], "relaxed_in": "r²SCAN+rVV10", "starting_structure": "a guess, made by putting other elements into another crystal's structure, with its cell estimated from like compounds, by learned potentials and a fit to DFT's volumes"}, "values": {"electron_mass_mₑ": 0.61, "electron_masses_by_direction_mₑ": {"in the ab plane": 0.54, "along c": 0.83}, "electron_density_of_states_mass_mₑ": 0.99, "effective_density_of_conduction_states_at_300_K_per_cm3": 2.5e+19, "distance_to_the_next_conduction_band_of_its_spin_eV": 0.16, "hole_mass_mₑ": 0.54, "hole_masses_by_direction_mₑ": {"in the ab plane": 0.39, "along c": 2.4}, "hole_density_of_states_mass_mₑ": 0.98, "effective_density_of_valence_states_at_300_K_per_cm3": 2.4e+19, "distance_to_the_next_valence_band_of_its_spin_eV": 0.0}, "ground_state": {"method": "r²SCAN+rVV10", "program": "dft", "energy_above_hull_meV_per_atom": 0, "magnetic_order": "antiferromagnetic"}, "notes_on_the_results": {"notes": ["Spin–orbit coupling, which is left out, takes much of r²SCAN+rVV10's gap, so the real masses may be far from these, and even several times lighter.", "The magnetic cell is twice as large as the crystal's primitive cell. That folds the bands, so the next band can be the same one, brought from another wavevector."]}, "run_times": {"this_property": ["r²SCAN+rVV10 single point with band energies, 6 runs (8 atoms, 128 k-points, spin-polarised): from 53 s (bands at 58 k-points) to 3.2 min (bands at 320 k-points) on 16 vCPUs (Intel Xeon), summing to 13 min.", "BoltzTraP2, band interpolation and Boltzmann transport (8 atoms, 24 bands, 621 irreducible k-points): 60 s on 4 vCPUs (AMD EPYC).", "Together these used 3.4 vCPU-hours."]}}